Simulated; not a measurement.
{"formula": "Na3Sc2NpS6", "space_group": "C2/m", "property": "Mössbauer parameters", "of": {"nucleus": "237Np"}, "method": {"name": "r²SCAN", "program": "dft", "known_error": "In our tests its isomer shifts missed 6 measured ones by 6 mm/s on average, of a range of 92."}, "notes": ["The parameters are for atoms at rest. They are calculated with harder PAW data than usual. Velocities are for the γ ray of 59.54 keV. The coupling is eQVzz, for the ground level's tabulated quadrupole moment Q of +3886 mb (Stone, IAEA, INDC(NDS)-0833, 2021).", "The isomer shift is against NpAl₂, from the density at the nucleus by a straight line that is fitted to the measured shifts of 6 sites. So few sites, of which only one is in a metal, make the known error itself unsure. The one of Np(VI) was missed by 16 mm/s when it was left out of the fit. We haven't compared this nucleus's calculated couplings with measured ones.", "Spin–orbit coupling is left out, which can move the gradients at and beside Np. In our tests it moved some heavy elements' by next to nothing, and Bi's in Bi₂Se₃ by over half.", "The gradients are those of the magnetic state, whose order, uneven filling of the orbitals or slight distortion can give a site a gradient or an asymmetry that the structure's symmetry forbids.", "The remaining notes are on the crystal's structure and ground state.", "A partly filled 5f shell has several states in r²SCAN, and a calculation can end in one that is up to 0.1 eV per atom above the lowest, with another gap and another ranking of the magnetic orders.", "The ground state's moments on neptunium are the spins alone, without the orbital moments that spin–orbit coupling brings. The real moments on neptunium, and their order, may be quite different, or they may vanish.", "r²SCAN puts the filled 5f levels of neptunium too high and the empty ones too low, so the real gap may be much wider than r²SCAN's.", "The ground state's two gaps alone don't show whether spin–orbit coupling has inverted the bands.", "With spin–orbit coupling a gap in r²SCAN is usually too narrow, unless the bands are inverted, so it needn't be nearer the real one than the gap without.", "r²SCAN can choose the wrong magnetic order, or give one to a crystal that really has none."], "structure": {"cell": {"a": 6.711, "b": 11.642, "c": 6.965, "beta": 108.87}, "sites": [["Na", "2a", 0, 0, 0], ["Na", "4g", 0, 0.3352, 0], ["Sc", "4h", 0, 0.1677, 0.5], ["Np", "2d", 0, 0.5, 0.5], ["S", "4i", 0.2227, 0, 0.7227], ["S", "8j", 0.2496, 0.3239, 0.7215]], "relaxed_in": "r²SCAN", "starting_structure": "a calculated one from the Alexandria database"}, "values": {"sites": {"Np": {"isomer_shift_mm_per_s": 18, "quadrupole_coupling_mm_per_s": null}}}, "ground_state": {"method": "r²SCAN", "program": "dft", "energy_above_hull_meV_per_atom": 15, "magnetic_order": "antiferromagnetic"}, "notes_on_the_results": {"notes": ["At Np the calculation gives a quadrupole coupling eQVzz of +35.63 mm/s, from Vzz = +18.2 at 58° to its shortest bond (to S) and η = 0.07, with Vzz in 10²¹ V/m².", "No quadrupole coupling is given as a value, since the f shell may be partly filled, and this calculation can't be relied on for which of its orbitals are filled.", "No hyperfine field is given, since at Np it usually comes mostly from the 5f electrons' orbital moment, which needs spin–orbit coupling."]}, "run_times": {"this_property": ["r²SCAN single point with electric field gradients (24 atoms, 90 k-points, spin-polarised, 800 eV cutoff): 12 min on 16 vCPUs (Intel Xeon)."]}}